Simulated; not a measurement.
{"material": "amorphous As₂₈Ge₁₈Se₅₄", "family": "selector and phase-change alloys", "design": {"base": "Se", "second": "As", "second_percent": 28, "third": "Ge", "third_percent": 18, "fourth": null, "fourth_percent": 0}, "nominal_atomic_percent": {"As": 28.0, "Ge": 18.0, "Se": 54.0}, "method": "One cell of this glass, which learned potentials quenched from the melt and DFT then relaxed. One cell's values scatter about the glass's. The melts were cooled under a load, which was chosen to bring six trial glasses near their measured densities. So fast a quench leaves more disorder than a real glass has, and the composition may really crystallise or unmix. VASP then calculated the cells in r²SCAN+rVV10 at one k-point, without spin. A cell counts as relaxed if no force is over 0.15 eV/Å. A learned potential proposes how the ions follow a strain or a field, and directions in which it slides are pinned. That can leave one cell's modulus a fifth too high. The moduli are Voigt's averages, an upper bound. Neighbours are counted within 0.4 Å of the sum of their covalent radii but not across four-membered rings, and their means are over the atoms. The mean bond length averages each kind of bond's median. The formation energy is from the elements' crystals and molecules, whose runs had their own cutoff and k-meshes, with no correction. The electrons' responses are plain r²SCAN's. The spectrum is of independent electrons on a finer mesh, with the empty bands raised by HSE06's shift. Tauc's line is fitted where α is 100,000 to 400,000 per cm. The index is at 1550 nm, from that spectrum alone. The index leaves out the defects' absorption, below the Tauc gap or under 0.25 eV in r²SCAN. A nearly gapless cell's index can be a fifth from the others'.", "check_against_measurements": {"summary": "Against measurements on chalcogenide films and glasses, this method's mean error, and its root-mean-square error in a change, were: density 3% low and 4% (32 cases, and 1 with no value); Young's modulus 14% low and 20% (32 cases); index 7% high and 11% (18 cases); dielectric constant κ 4% high and 24% (8 cases, and 2 with no value); Tauc gap 22% low and 29% (27 cases). Over amorphous materials of all sorts, they were 1% high and 2% for 50 bond lengths, and 1% high and 13% for 53 coordination numbers. Between like materials the Tauc gap did no better than predicting no change. There were too few cases to judge dielectric constant κ. No formation energy or thermal conductivity was compared.", "properties": {"density": {"bar": "met", "least_change_taken_as_resolved": "10%"}, "Young's modulus": {"bar": "missed, with an error in a change of 20%, against a bar of 13% and 44% for predicting no change", "least_change_taken_as_resolved": "22%"}, "refractive index": {"bar": "missed, with an error in a change of 11%, against a bar of 3.5% and 22% for predicting no change", "least_change_taken_as_resolved": "13%"}, "mean bond length": {"bar": "missed, with an error in a change of 2.7% among films, against a bar of 2% and 22% for predicting no change", "least_change_taken_as_resolved": "4%"}, "mean coordination number": {"bar": "missed, with an error in a change of 13% (15% among films), against a bar of 10% and 69% for predicting no change", "least_change_taken_as_resolved": "17%"}}, "failed": {"Tauc gap, between like materials": "an error in a change of 29%, against a bar of 9% and 24% for predicting no change"}}, "atoms_in_the_cell": {"As": 28, "Ge": 18, "Se": 54}, "density_g_per_cm3": 4.355, "youngs_modulus_gpa": 14.835, "mean_coordination": 2.66, "mean_bond_length_angstrom": 2.416, "formation_energy_ev_per_atom": -0.103, "static_dielectric_constant": 10.104, "refractive_index": 2.778, "tauc_gap_ev": 1.397, "bulk_modulus_gpa": 14.343, "shear_modulus_gpa": 5.587, "electronic_dielectric_constant": 7.408, "hse06_gap_between_levels_at_gamma_ev": 1.284, "failures": [], "structure_from_the_learned_potential": {"cubic_cell_side_angstrom": 14.3, "positions_angstrom": {"As": [[1.235, 7.199, 13.43], [9.268, 8.475, 4.263], [8.319, 1.804, 13.717], [1.489, 3.975, 12.284], [10.549, 7.557, 2.277], [3.064, 1.766, 2.056], [3.208, 5.297, 8.523], [6.964, 12.218, 4.537], [4.771, 5.753, 2.304], [13.838, 2.204, 9.591], [3.454, 7.787, 8.776], [0.701, 3.648, 6.406], [10.643, 9.978, 1.679], [13.544, 4.316, 8.276], [4.85, 4.761, 6.707], [10.235, 0.312, 13.928], [8.53, 2.052, 11.237], [13.427, 4.665, 2.821], [2.006, 1.852, 9.025], [13.709, 1.859, 5.234], [7.703, 4.984, 0.21], [6.015, 10.476, 10.983], [13.881, 1.187, 12.655], [8.937, 6.594, 5.952], [1.099, 10.509, 2.787], [2.022, 5.063, 0.177], [2.95, 12.349, 10.229], [12.275, 10.116, 3.551]], "Ge": [[10.803, 13.382, 10.977], [10.191, 12.051, 7.37], [2.25, 8.62, 5.973], [6.694, 2.276, 3.069], [5.914, 1.501, 5.356], [1.029, 0.056, 7.656], [8.609, 14.067, 4.828], [8.931, 7.172, 0.45], [3.858, 10.946, 13.678], [12.049, 8.209, 12.929], [0.109, 5.545, 4.947], [6.687, 9.835, 1.83], [11.897, 10.334, 9.99], [4.987, 13.025, 1.702], [8.593, 9.183, 8.809], [1.455, 13.6, 0.316], [6.306, 3.82, 9.969], [11.109, 5.387, 5.766]], "Se": [[13.454, 14.162, 0.335], [2.414, 13.284, 2.403], [5.361, 1.503, 1.223], [9.175, 12.882, 12.647], [1.176, 8.223, 8.046], [0.052, 2.479, 2.948], [9.672, 13.807, 8.942], [13.038, 0.515, 8.086], [8.251, 4.454, 11.167], [2.167, 6.717, 4.549], [4.322, 4.901, 10.622], [11.281, 3.84, 7.597], [6.571, 8.412, 9.759], [13.585, 3.493, 13.258], [13.915, 8.593, 2.763], [10.025, 7.016, 12.638], [2.88, 0.446, 10.744], [7.131, 4.707, 2.63], [4.297, 10.107, 1.656], [4.111, 9.33, 11.962], [1.184, 0.214, 5.315], [12.827, 12.213, 11.096], [7.703, 11.99, 2.238], [1.123, 6.148, 11.247], [13.04, 8.403, 10.732], [9.668, 3.656, 0.172], [11.23, 4.177, 3.711], [11.487, 1.268, 11.927], [4.5, 8.557, 6.749], [6.927, 4.615, 7.834], [8.185, 10.776, 7.109], [2.543, 1.374, 13.936], [7.912, 1.199, 6.577], [9.634, 10.204, 10.692], [4.175, 2.417, 6.623], [5.024, 13.648, 4.785], [5.194, 12.811, 13.448], [4.363, 5.593, 14.223], [6.895, 8.354, 3.685], [9.907, 7.386, 8.02], [5.108, 11.914, 9.238], [1.536, 11.507, 13.481], [10.741, 13.126, 5.295], [13.316, 6.623, 14.136], [12.116, 10.698, 7.649], [3.488, 4.027, 3.198], [6.294, 1.513, 10.52], [12.007, 10.297, 14.023], [13.557, 12.051, 2.919], [7.538, 9.02, 14.099], [1.634, 12.144, 8.24], [8.836, 1.187, 2.884], [1.641, 10.749, 5.158], [12.811, 7.031, 5.88]]}}, "structure_relaxed_by_dft": {"cubic_cell_side_angstrom": 14.3, "positions_angstrom": {"As": [[1.83, 7.191, 12.66], [9.128, 8.66, 4.291], [8.195, 2.118, 13.77], [1.355, 3.825, 12.284], [10.598, 7.771, 2.438], [3.24, 1.65, 2.198], [2.921, 5.048, 8.363], [7.124, 11.935, 4.621], [4.953, 5.505, 1.759], [13.544, 2.219, 9.543], [3.343, 7.521, 8.572], [0.418, 3.667, 6.292], [10.692, 10.197, 1.952], [13.226, 4.324, 8.17], [4.498, 4.283, 6.539], [10.108, 0.617, 14.175], [8.409, 2.042, 11.25], [13.111, 4.904, 2.726], [1.727, 1.849, 9.006], [13.34, 2.034, 5.039], [7.864, 5.508, 14.132], [5.994, 10.716, 10.761], [13.803, 1.204, 12.91], [8.75, 6.758, 5.989], [0.997, 10.45, 2.65], [2.32, 5.206, 14.115], [2.615, 12.211, 9.79], [12.169, 10.247, 3.998]], "Ge": [[10.831, 13.473, 11.258], [10.286, 12.083, 7.614], [2.348, 8.403, 5.654], [6.672, 2.419, 3.665], [5.789, 0.986, 5.551], [0.79, 0.182, 7.428], [8.604, 13.913, 5.068], [9.25, 7.453, 0.413], [3.969, 11.075, 13.605], [12.693, 8.549, 13.305], [14.156, 5.583, 4.885], [6.749, 9.873, 1.642], [11.988, 10.416, 10.251], [5.017, 12.908, 1.906], [8.646, 9.206, 8.969], [1.508, 13.602, 0.434], [6.196, 3.751, 9.729], [10.852, 5.438, 5.726]], "Se": [[13.456, 14.104, 0.523], [2.352, 13.112, 2.525], [5.568, 1.202, 1.748], [9.211, 13.031, 12.946], [1.179, 8.263, 7.728], [14.042, 2.714, 2.801], [9.605, 13.722, 9.268], [12.815, 0.464, 8.063], [8.188, 4.406, 10.847], [1.99, 6.512, 4.26], [4.144, 4.732, 10.403], [11.013, 3.719, 7.4], [6.537, 8.538, 9.736], [13.654, 3.491, 13.607], [13.797, 8.635, 3.341], [10.918, 6.997, 13.054], [2.418, 0.231, 10.621], [7.238, 4.775, 2.067], [4.35, 9.861, 1.376], [4.157, 9.563, 11.779], [0.879, 0.457, 5.091], [12.873, 12.355, 11.299], [7.647, 12.056, 2.236], [0.678, 5.801, 11.04], [13.515, 8.802, 11.037], [9.714, 3.965, 14.006], [10.881, 4.441, 3.568], [11.439, 1.387, 12.141], [4.539, 8.157, 6.572], [6.649, 4.509, 7.541], [8.24, 10.881, 7.361], [2.634, 1.334, 14.081], [7.704, 0.641, 6.977], [9.752, 10.012, 10.944], [4.09, 1.915, 6.969], [5.004, 13.032, 5.027], [5.386, 12.884, 13.591], [4.648, 4.712, 13.794], [6.861, 8.34, 3.46], [9.851, 7.39, 8.066], [4.909, 12.022, 9.021], [1.664, 11.689, 13.333], [10.807, 13.124, 5.541], [0.209, 7.468, 0.121], [12.18, 10.678, 7.902], [3.532, 3.924, 2.944], [6.204, 1.485, 10.426], [12.172, 10.589, 0.08], [13.664, 12.045, 3.43], [7.89, 9.305, 13.951], [1.796, 12.363, 7.553], [8.819, 1.136, 3.287], [2.547, 10.456, 4.556], [12.602, 7.025, 5.997]]}}, "run_times": ["melt and quench on a learned NEP in LAMMPS, and an anneal on PET-MAD-S 1.6, 6 runs (100 atoms): 688 to 1,019 s each on 4 vCPUs (AMD EPYC, Intel Xeon).", "r²SCAN+rVV10 relaxation in VASP, 6 runs (100 atoms): 370 to 2,076 s each on 16 vCPUs (AMD EPYC, Intel Xeon).", "r²SCAN response to a field in VASP, 3 runs (100 atoms): 1,728 to 2,047 s each on 16 vCPUs (AMD EPYC).", "r²SCAN+rVV10 force constants in VASP, 3 runs (100 atoms): 396 to 624 s each on 16 vCPUs (AMD EPYC, Intel Xeon).", "r²SCAN+rVV10 elastic constants in VASP, 6 runs (100 atoms): 707 to 1,153 s each on 16 vCPUs (AMD EPYC, Intel Xeon).", "HSE06 levels in VASP, 4 runs (100 atoms): 138 to 233 s each on 16 vCPUs (AMD EPYC, Intel Xeon).", "r²SCAN optical spectrum in VASP, 4 runs (100 atoms): 378 to 617 s each on 16 vCPUs (AMD EPYC, Intel Xeon).", "r²SCAN response to a field in VASP, with no result: 5,989 s on 16 vCPUs (AMD EPYC)."]}